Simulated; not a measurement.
{"formula": "ZrMnSb2", "space_group": "C2/m", "property": "relaxed structure and formation energy", "method": {"name": "r²SCAN", "program": "dft", "known_error": "On magnetic metals in our tests, it missed measured formation enthalpies by 0.08 eV per atom and volumes by 2% on average. Its competing phases and elements may have used any of our builds. Put on one zero, their energies agreed within 0.13 meV per atom in nine of ten, but about one magnetic run in fifty ended in another state."}, "notes": ["A learned potential took the relaxation's first steps, and DFT finished it. No distortion of lower symmetry was looked for, except any that an order of spins or orbitals brings, so the crystal may be unstable against one.", "The values with spin–orbit coupling rest on a further run, with no atom moved and the spins started along c. All the others leave it out.", "The hull is built from a list of measured and predicted phases of these elements, in the same method. Most of those were relaxed by a learned potential and then loosely by DFT, which in a few left the potential's cell as it was.", "In our tests the cohesive energies of 22 transition metals missed by 0.4 eV per atom on average, and a compound carries its elements' errors in proportion.", "The states at the Fermi level are averaged over about 0.1 eV.", "A label such as Sb1 counts that element's sites, in the structure's order.", "The formation energy is relative to ω-Zr (lower in r²SCAN than its usual form), antiferromagnetic δ-Mn (lower in r²SCAN than its usual form) and rhombohedral Sb.", "Our list of phases has no other structure of this formula, so none was compared.", "r²SCAN can give a metal moments that are too large, or that the real one lacks, and can choose the wrong order."], "caution": "Some of these results are doubtful; see the notes after them.", "values": {"formation_energy_eV_per_atom": -0.444, "energy_above_hull_meV_per_atom": 80, "cohesive_energy_eV_per_atom": 3.95, "band_gap_eV": 0.0, "states_at_fermi_level_per_eV_per_atom": 0.38, "unenhanced_sommerfeld_coefficient_mJ_per_K2_per_mol_of_atoms": 0.9, "density_g_per_cm3": 6.82, "volume_Å3_per_atom": 23.72, "magnetic_order": "antiferromagnetic", "kind_of_order_is_decided_in_this_method": true, "net_moment_μB_per_formula_unit": 0.0, "formation_energy_with_spin_orbit_eV_per_atom": -0.445, "band_gap_with_spin_orbit_eV": 0.0, "states_at_fermi_level_with_spin_orbit_per_eV_per_atom": 0.39, "dimensions_of_bonding": 3, "is_polar": false, "nearest_neighbours_Å": {"Mn–Sb": 2.67, "Zr–Sb": 3.01}, "neighbours": {"Zr": "7 Sb (5 at 3.01 and 2 at 3.09 Å), 3 Mn (2 at 3.17 and 1 at 3.24 Å) and 1 Zr at 3.41 Å", "Mn": "4 Sb (1 at 2.67, 2 at 2.71 and 1 at 2.76 Å), 2 Mn at 2.84 Å and 3 Zr (2 at 3.17 and 1 at 3.24 Å)", "Sb1": "3 Mn (2 at 2.71 and 1 at 2.76 Å) and 3 Zr at 3.01 Å", "Sb2": "1 Mn at 2.67 Å, 4 Zr (2 at 3.01 and 2 at 3.09 Å) and 1 Sb at 3.11 Å"}, "lowest_mixture_of_other_formulas": [{"formula": "MnSb", "space_group": "P6_3/mmc", "share_of_atoms": 0.5, "formation_energy_eV_per_atom": -0.235, "structure_is_from": "the Materials Project"}, {"formula": "ZrSb", "space_group": "Cmcm", "share_of_atoms": 0.5, "formation_energy_eV_per_atom": -0.814, "structure_is_from": "the Materials Project"}], "energy_above_that_mixture_meV_per_atom": 80}, "structure": {"cell": {"a": 16.077, "b": 4, "c": 6.761, "beta": 119.21}, "sites": [["Zr", "4i", 0.1215, 0, 0.1476], ["Mn", "4i", 0.3184, 0, 0.1248], ["Sb", "4i", 0.2181, 0, 0.6578], ["Sb", "4i", 0.5021, 0, 0.2325]], "relaxed_in": "r²SCAN", "before_relaxation": {"source": "a calculated one from the Alexandria database", "space_group": "C2/m", "cell": {"a": 14.827, "b": 3.819, "c": 6.825, "beta": 114.31}, "sites": [["Zr", "4i", 0.1307, 0, 0.1748], ["Mn", "4i", 0.2915, 0, 0.0628], ["Sb", "4i", 0.1898, 0, 0.6475], ["Sb", "4i", 0.4813, 0, 0.2066]]}}, "notes_on_the_results": {"notes": ["The crystal's relaxation moved far from the starting structure."]}, "run_times": {"relaxation_and_ground_state": ["The learned potential PET-OMat, first guess at the structure, which DFT may not use (8 atoms): 7 s on 4 vCPUs (AMD EPYC).", "r²SCAN single point (8 atoms, 48 k-points, spin-polarised): 30 s on 4 vCPUs (Intel Xeon).", "r²SCAN single point, 25 runs (spin-polarised): from 11 s to 60 s (both of those: 16 atoms, 144 k-points, light settings) on 16 vCPUs, summing to 11 min.", "r²SCAN relaxation, 5 runs (spin-polarised): from 15 s (8 atoms, 200 k-points, 4 steps) to 55 s (16 atoms, 120 k-points, 6 steps) on 16 vCPUs (Intel Xeon), summing to 3.5 min.", "r²SCAN single point with band energies (16 atoms, 288 k-points, bands at 183 k-points, spin-polarised): 72 s on 16 vCPUs (Intel Xeon).", "r²SCAN single point with density of states (16 atoms, 54 k-points, 432-point k-mesh for the density of states, spin-polarised): 58 s on 16 vCPUs (Intel Xeon).", "r²SCAN+SOC single point with density of states (16 atoms, 54 k-points, 432-point k-mesh for the density of states): 3.7 min on 16 vCPUs (Intel Xeon).", "Together these used 5.5 vCPU-hours."]}}